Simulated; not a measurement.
{"formula": "Sc5Ru4Pt", "space_group": "P4/mmm", "property": "plasma frequency and Fermi velocity", "method": {"name": "r²SCAN", "program": "The DFT code and BoltzTraP2 26.3.1", "known_error": "In our tests on 28 metals, its plasma frequencies missed the measured ones by 13% in the median and were mostly too high, most of all in the magnets Fe and FeSn, at 1.7 and 2.6 times the measured."}, "notes": ["BoltzTraP2 interpolated the bands from 814 irreducible k-points. The sums over the Fermi surface are at 300 K, without spin–orbit coupling. The plasma frequency is Drude's, unscreened. All electrons are taken to have one mean free path λ, which isn't calculated. Correlations that make electrons heavier are left out."], "structure": {"cell": {"a": 3.218, "c": 15.938}, "sites": [["Sc", "1a", 0, 0, 0], ["Sc", "2g", 0, 0, 0.1983], ["Sc", "2g", 0, 0, 0.3947], ["Ru", "2h", 0.5, 0.5, 0.1003], ["Ru", "2h", 0.5, 0.5, 0.3011], ["Pt", "1d", 0.5, 0.5, 0.5]], "relaxed_in": "r²SCAN", "starting_structure": "a calculated one from the Alexandria database"}, "values": {"plasma_frequency_eV": 5.7, "rms_fermi_velocity_1e5_m_per_s": 6.25, "resistivity_times_mean_free_path_1e-16_ohm_m2": 10.3, "lowest_plasma_frequency_eV": 5.46, "highest_plasma_frequency_eV": 5.82, "resistivity_times_mean_free_path_along_best_axis_1e-16_ohm_m2": 9.73, "resistivity_times_mean_free_path_along_worst_axis_1e-16_ohm_m2": 11.6}, "ground_state": {"method": "r²SCAN", "program": "dft", "energy_above_hull_meV_per_atom": 17, "magnetic_order": "none"}, "notes_on_the_results": {"notes": ["The plasma frequency is 5.82 eV in the ab plane and 5.46 along c, with a root mean square of 5.70. On their own k-mesh, these sums have 0.53 states per eV and atom at the Fermi level.", "The resistivity times λ is 9.73 × 10⁻¹⁶ Ω m² in the ab plane and 11.6 along c, with a harmonic mean of 10.3."]}, "run_times": {"this_property": ["r²SCAN single point with band energies (10 atoms, 288 k-points, bands at 56 k-points): 18 s on 4 vCPUs (AMD EPYC).", "r²SCAN single point with band energies, 6 runs (10 atoms, 288 k-points): from 9 s (bands at 132 k-points) to 21 s (bands at 814 k-points) on 16 vCPUs (AMD EPYC), summing to 97 s.", "BoltzTraP2, band interpolation and Boltzmann transport, 4 runs (10 atoms): from 13 s (10 bands, 56 irreducible k-points) to 21 s (11 bands, 814 irreducible k-points) on 4 vCPUs (AMD EPYC), summing to 65 s.", "Together these used 31 vCPU-minutes."]}}